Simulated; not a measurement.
{"formula": "TiGeSe6", "space_group": "C2/m", "property": "spin–orbit splittings at the band edges", "method": {"name": "r²SCAN with spin–orbit coupling", "program": "dft", "known_error": "In our tests on 11 semiconductors with no atom heavier than tellurium, r²SCAN's split-off energies were typically 5% under the measured ones (in Carrier and Wei, arXiv:cond-mat/0403409), while its gaps are usually too narrow, and its spin splittings have had only one test against measurement (Sakano et al., arXiv:1205.3005)."}, "notes": ["The bands, and so the gap, were made self-consistent with spin–orbit coupling, with no atom moved.", "The crystal has an inversion, which with time reversal keeps every level twofold, so no band's spins are split.", "Coordinates of k are in the reciprocal axes of the conventional cell."], "caution": "The crystal's structure or ground state is in some doubt; see the notes after the results.", "structure": {"cell": {"a": 13.291, "b": 3.571, "c": 16.373, "beta": 104.65}, "sites": [["Ti", "4i", 0.2408, 0, 0.2523], ["Ge", "4i", 0.2143, 0, 0.4056], ["Se", "4i", 0.1031, 0, 0.1057], ["Se", "4i", 0.1214, 0, 0.6683], ["Se", "4i", 0.1681, 0, 0.8185], ["Se", "4i", 0.3431, 0, 0.9814], ["Se", "4i", 0.374, 0, 0.5334], ["Se", "4i", 0.4056, 0, 0.7574]], "relaxed_in": "r²SCAN+rVV10", "starting_structure": "a guess, made by putting other elements into another crystal's structure, and relaxing or resizing it with learned potentials"}, "values": {"r²SCAN_gap_without_the_coupling_eV": 0.58, "r²SCAN_gap_with_the_coupling_eV": 0.56, "valence_top_at": "near k = (0, 0.1, 0)", "conduction_bottom_at": "zone-boundary point k = (1, 0, −0.5)", "valence_spin_splitting_meV": 0, "valence_spin_splitting_coefficient_α_eV_Å": 0, "conduction_spin_splitting_meV": 0, "conduction_spin_splitting_coefficient_α_eV_Å": 0}, "ground_state": {"method": "r²SCAN+rVV10", "program": "dft", "energy_above_hull_meV_per_atom": 73, "magnetic_order": "none"}, "notes_on_the_results": {"notes": ["Without the coupling, neither edge is a threefold level that lies clear of the other bands, so no split-off energy is given.", "The remaining notes are on the crystal's structure and ground state.", "At its size, the gap in r²SCAN+rVV10 is typically 20 to 40% too narrow, by our tests, and can be under half the real one."]}, "run_times": {"this_property": ["r²SCAN single point (16 atoms, 40 k-points): 17 s on 4 vCPUs (AMD EPYC).", "r²SCAN single point (16 atoms, 108 k-points): 11 s on 16 vCPUs (AMD EPYC).", "r²SCAN single point with band energies, 3 runs (16 atoms, 80 k-points): from 14 s (bands at 25 k-points) to 24 s (bands at 140 k-points) on 16 vCPUs (AMD EPYC), summing to 53 s.", "r²SCAN+SOC single point with band energies (16 atoms, 48 k-points, with a search for the band edges over many further k-points): 48 s on 16 vCPUs (AMD EPYC).", "Together these used 31 vCPU-minutes."]}}